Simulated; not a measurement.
{"formula": "Ce4MnBr5", "space_group": "C2/m", "property": "effective masses", "method": {"name": "r²SCAN+rVV10 without spin–orbit coupling or phonons, as the bare bands' conductivity masses, averaged over each edge's carriers at 300 K", "program": "The DFT code and BoltzTraP2 26.3.1"}, "notes": ["A carrier's mass is the harmonic mean over directions.", "The distance to the next band is the least at one k-point, among the states within 0.1 eV of the edge.", "The masses are averaged over magnetic domains.", "The moments are held in their order, which a real crystal may have lost at 300 K. Another order, even of nearly the same energy, can halve or double a heavy mass.", "Values are capped at 50 mₑ. A heavier mass is only rough, and the interpolation's noise can make it far too light.", "The remaining notes are on the crystal's structure and ground state.", "r²SCAN leaves the 4f electron of trivalent Ce at the Fermi level, which can make an insulator a metal. A partly filled 4f shell has several states in r²SCAN, and a calculation can end in one that is up to 0.1 eV per atom above the lowest.", "Beside the open 4f shell of trivalent Ce, Eu or Yb, the gap in r²SCAN+rVV10 usually opens at the 4f levels, and was 4 to 8 times too narrow in our tests on five oxides.", "r²SCAN+rVV10 can choose the wrong magnetic order, or give one to a crystal that really has none."], "caution": "Some of these results are doubtful; see the notes after them.", "values": {"electron_mass_mₑ": 6.2, "electron_masses_by_direction_mₑ": {"along b": 3.0, "at 4° from c": 7.7, "at 4° from the normal to the bc plane": "over 50"}, "electron_density_of_states_mass_mₑ": 5.4, "effective_density_of_conduction_states_at_300_K_per_cm3": 3.1e+20, "distance_to_the_next_conduction_band_of_its_spin_eV": 0.02, "hole_mass_mₑ": 7.1, "hole_masses_by_direction_mₑ": {"along b": 2.7, "at 4° from c": 23, "at 4° from the normal to the bc plane": "over 50"}, "hole_density_of_states_mass_mₑ": 7.6, "effective_density_of_valence_states_at_300_K_per_cm3": 5.2e+20, "distance_to_the_next_valence_band_of_its_spin_eV": 0.0}, "structure": {"cell": {"a": 17.889, "b": 4.247, "c": 9.03, "beta": 108.14}, "sites": [["Ce", "4i", 0.1416, 0, 0.0709], ["Ce", "4i", 0.5105, 0, 0.2491], ["Mn", "2a", 0, 0, 0], ["Br", "2c", 0, 0, 0.5], ["Br", "4i", 0.3328, 0, 0.1595], ["Br", "4i", 0.3163, 0, 0.6726]], "relaxed_in": "r²SCAN+rVV10", "starting_structure": "a calculated one from the Alexandria database"}, "ground_state": {"method": "r²SCAN+rVV10", "program": "dft", "energy_above_hull_meV_per_atom": 66, "magnetic_order": "antiferromagnetic"}, "notes_on_the_results": {"notes": ["Electrons: 2.97 mₑ along b, 7.70 at 4° from c and 67 at 4° from the normal to the bc plane, with a harmonic mean of 6.23. Their density-of-states mass, with all bands and valleys, is 5.37 mₑ. At the edge's own wavevector, the next band of its spin lies 0.19 eV higher. Among the states within 0.1 eV of the edge, that vertical distance falls to about 0.02 eV.", "Holes: 2.70 mₑ along b, 23.3 at 4° from c and 80 at 4° from the normal to the bc plane, with a harmonic mean of 7.05. Their density-of-states mass, with all bands and valleys, is 7.59 mₑ. At the edge's own wavevector, the next band of its spin lies 0.09 eV lower. Among the states within 0.1 eV of the edge, that vertical distance falls to zero.", "The conduction band may be cerium's 4f, which r²SCAN misplaces.", "The magnetic cell is twice as large as the crystal's primitive cell. That folds the bands, so the next band can be the same one, brought from another wavevector.", "A check of the slopes at some points suggests that the interpolation makes the holes about 11% too heavy.", "The remaining notes are on the crystal's structure and ground state.", "In its magnetic order, a distortion strains the crystal by up to 0.3% and shifts atoms by up to 0.02 Å, which is averaged out in the structure that is given."], "on_the_method": {"known_error": "We have no test on magnets or on bands as narrow as its electrons' and holes', whose masses depend strongly on the functional, and whose real carriers often hop as small polarons."}}, "run_times": {"this_property": ["r²SCAN+rVV10 single point with band energies, 4 runs (20 atoms, 96 k-points, spin-polarised): from 80 s (bands at 51 k-points) to 7.4 min (bands at 320 k-points) on 16 vCPUs (Intel Xeon), summing to 17 min.", "BoltzTraP2, band interpolation and Boltzmann transport (20 atoms, 36 bands, 244 irreducible k-points): 5 s on 4 vCPUs (AMD EPYC).", "Together these used 4.5 vCPU-hours."]}}